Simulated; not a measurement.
{"formula": "TiIr", "space_group": "P4/mmm", "property": "optical response and colour of a metal", "method": {"name": "r²SCAN", "program": "dft", "known_error": "In our tests on 21 metals, its reflectance near 633 nm missed the measured one by 4 percentage points in the median, but by 19 to 28 in copper, TiN and AuAl₂, and in an earlier test by 38 in VN."}, "notes": ["The spectrum is that of independent particles, without local fields or spin–orbit coupling. The free electrons' damping isn't calculated, but taken as 0.1 eV. The transitions between bands are smeared by 0.1 eV, and their lifetimes, which would smooth peaks and dips, are left out.", "A reflectance is a flat surface's at normal incidence, and the colour is that of its mirror reflection in daylight. They and ε are means over polarisations. The film is free-standing and has that mean ε, and the sunlight is AM1.5G. The sphere is far smaller than the wavelength, and a value for a range is a mean over photon energy.", "The lowest plasmon is taken as the first energy at which ε₁ rises through zero with an ε₂ under 2, or under 5 if that zero is sharp. The strongest peak of energy loss can lie far higher. Over 8 eV ε₁ often grazes zero, so the plasmon can be many eV wide, and another zero could have counted. Its energy hasn't been tested against measurement.", "The remaining notes are on the crystal's structure and ground state.", "A real form can lie above another if it is made at high pressure or temperature. DFT can also misrank two forms, as r²SCAN puts rutile above anatase, and hcp Co above bcc."], "structure": {"cell": {"a": 2.925, "c": 3.475}, "sites": [["Ti", "1a", 0, 0, 0], ["Ir", "1d", 0.5, 0.5, 0.5]], "relaxed_in": "r²SCAN", "starting_structure": "a measured one from the Crystallography Open Database"}, "values": {"unscreened_plasma_energy_of_free_electrons_eV": 6.19, "least_unscreened_plasma_energy_over_polarisations_eV": 5.6, "polarisation_of_plasmon_and_onset": "along c", "lowest_plasmon_eV": 13.31, "interband_onset_eV": null, "reflectance_percent": {"450 nm": 55, "550 nm": 55, "633 nm": 54, "650 nm": 54}, "permittivity_at_633_nm": {"ε1": 15, "ε2": 26}, "interband_ε2": {"0.5 eV": 5.2, "0.75 eV": 6.3, "1 eV": 6.5, "1.25 eV": 13, "1.5 eV": 19, "2 eV": 26, "3 eV": 24, "5 eV": 15}, "colour_CIELAB": {"L*": 79, "a*": -2, "b*": 0, "C*": 2}, "sunlight_absorbed_by_an_opaque_piece_percent": 43, "daylight_through_a_10_nm_film_percent": 14, "width_of_hyperbolic_range_eV": 0.01, "absorption_of_a_small_sphere_in_water_um2_per_um3": {"400 to 700 nm": 8.2, "700 to 1350 nm": 5.2}, "mean_interband_ε2_from_800_to_2500_nm": 9.7}, "ground_state": {"method": "r²SCAN", "program": "dft", "energy_above_hull_meV_per_atom": 24, "magnetic_order": "none"}, "notes_on_the_results": {"notes": ["The free electrons' plasma energy is 6.19 eV (5.6 across c and 7.2 along c). The plasmon is given for light polarised along c, where the crystal conducts best. That polarisation's ε₁ first rises through zero at 1.38 eV, but with an ε₂ of 13 that is too damped to count as a plasmon. The lowest zero that is sharp, or has little loss, is the plasmon at 13.31 eV.", "Up to 8 eV, the mean ε₂ of the transitions between bands has a local peak of 32 at 2.3 eV. For light polarised along c, the ε₂ of the transitions between bands is already over 1 at 0.3 eV, the lowest energy that is looked at, so no onset is given. A clear window, in which it stays under 1 just above the plasmon, is looked for only where the plasmon lies under 5 eV.", "At 633 nm, depending on the polarisation, it reflects 56% across c and 50% along c, a contrast of 6 points.", "Between 0.5 and 5 eV, a small sphere of it in water absorbs with its most prominent peak at 0.93 eV, where its cross-section for each volume is 6.5 μm² per μm³ and ε is −2.6 + 11i for the polarisation that absorbs most. By 5 eV that cross-section has risen further, to 34. The sphere's plasmon needs ε₁ near −3.5 and a small ε₂.", "From 3.03 eV to 3.89 eV, ε₁ is negative for one polarisation and positive for another, and that is the widest of several such stretches. But to count as hyperbolic it has to be larger in size than ε₂ in both, and no such range is 0.05 eV wide. Within that stretch it comes nearest at 3.41 eV, where ε is −6.9 + 23i across c and 8.4 + 27i along c.", "The remaining notes are on the crystal's structure and ground state.", "The crystal lies 24 meV per atom above another structure of this formula, one from OQMD in space group Cmmm."]}, "run_times": {"this_property": ["r²SCAN single point with independent-particle optics (2 atoms, 1,936 k-points, 20 empty bands): 3.1 min on 4 vCPUs (AMD EPYC)."]}}